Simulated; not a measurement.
{"formula": "Dy2Co3Si5", "space_group": "C2/c", "property": "altermagnetism and spin splitting", "method": {"name": "r²SCAN", "program": "our DFT code", "known_error": "Its classing of a given order agreed with a second analysis for all 137 antiferromagnets in our tests, so it is as sure as the calculated order and structure."}, "notes": ["The class leaves out the moments of the 4f electrons that are held in the core, and so holds only while those have no order of their own.", "The remaining notes are on the crystal's structure and ground state.", "Dy is calculated as trivalent, with its 4f electrons held in the core, so their moment and levels are left out. Its PAW file is pslibrary's, regenerated with an added f projector that was set by agreement with VASP.", "r²SCAN can give a metal moments that are too large, or that the real one lacks, and can choose the wrong order."], "structure": {"cell": {"a": 10.678, "b": 11.351, "c": 5.473, "beta": 118.67}, "sites": [["Dy", "8f", 0.2341, 0.1353, 0.236], ["Co", "4e", 0, 0.5041, 0.25], ["Co", "8f", 0.0992, 0.1378, 0.6276], ["Si", "4e", 0, 0.012, 0.25], ["Si", "4e", 0, 0.2685, 0.25], ["Si", "4e", 0, 0.7155, 0.25], ["Si", "8f", 0.1616, 0.4004, 0.1639]], "relaxed_in": "r²SCAN", "starting_structure": "a calculated one from the Materials Project"}, "values": {"is_altermagnet_without_4f_moments": false, "largest_spin_moment_within_a_sphere_without_4f_moments_μB": 0.63}, "ground_state": {"method": "r²SCAN", "program": "our DFT code", "energy_above_hull_meV_per_atom": 0, "magnetic_order_without_4f_moments": "antiferromagnetic"}, "notes_on_the_results": {"notes": ["In the calculated order, spins are parallel out to 5.47 Å, and opposed in all of the Co1–Co1 pairs at 7.29 Å and in all at 7.43 Å. An element's sites are numbered as they come in the structure. The real crystal's pattern can be another.", "It isn't an altermagnet, since a translation takes one spin's atoms to the other's, which makes the two spins' bands the same at every k-point. None of the orders that were searched is one."]}}